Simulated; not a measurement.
{"formula": "K2LiIrF6", "space_group": "Fm-3m", "property": "effective masses", "method": {"name": "r²SCAN without spin–orbit coupling or phonons, as the bare bands' conductivity masses, averaged over each edge's carriers at 300 K", "program": "The DFT code and BoltzTraP2 26.3.1"}, "notes": ["The distance to the next band is the least at one k-point, among the states within 0.1 eV of the edge.", "Spin–orbit coupling on its heavy atoms can change the masses markedly.", "The remaining notes are on the crystal's structure and ground state.", "In our tests on compounds of Rh, Ir, Pd, Pt or Au with oxygen or a halogen, the gap in r²SCAN was typically 30 to 50% narrower than HSE06's, which may itself be too wide.", "With spin–orbit coupling a gap in r²SCAN is usually too narrow, so it needn't be nearer the real one than the gap without."], "caution": "Some of these results are doubtful; see the notes after them.", "values": {"electron_mass_mₑ": 3.0, "electron_density_of_states_mass_mₑ": 5.8, "effective_density_of_conduction_states_at_300_K_per_cm3": 3.5e+20, "conduction_bottom_at": "X", "distance_to_the_next_conduction_band_eV": 0.33, "hole_mass_mₑ": 6.6, "hole_density_of_states_mass_mₑ": 24, "effective_density_of_valence_states_at_300_K_per_cm3": 2.9e+21, "valence_top_at": "W", "distance_to_the_next_valence_band_eV": 0.0}, "structure": {"cell": {"a": 8.062}, "sites": [["K", "8c", 0.25, 0.25, 0.25], ["Li", "4a", 0, 0, 0], ["Ir", "4b", 0.5, 0.5, 0.5], ["F", "24e", 0.2503, 0, 0]], "relaxed_in": "r²SCAN", "starting_structure": "a calculated one from the Materials Project"}, "ground_state": {"method": "r²SCAN", "program": "dft", "energy_above_hull_meV_per_atom": 0, "magnetic_order": "none"}, "notes_on_the_results": {"notes": ["The valence band comes within 0.02 eV of its top at X too."], "on_the_method": {"known_error": "We have no test on bands as narrow as its holes', whose masses depend strongly on the functional, and whose real carriers often hop as small polarons."}}, "run_times": {"this_property": ["r²SCAN single point with band energies, 4 runs (10 atoms, 4×4×4 k-mesh): from 4 s (bands at 37 k-points) to 5 s (bands at 1 k-point) on 4 vCPUs (AMD EPYC), summing to 19 s.", "r²SCAN single point with band energies, 2 runs (10 atoms, 4×4×4 k-mesh, bands at 320 k-points): 7 s each on 16 vCPUs (AMD EPYC).", "BoltzTraP2, band interpolation and Boltzmann transport (10 atoms, 5 bands, 145 irreducible k-points): 6 s on 4 vCPUs (Intel Xeon).", "Together these used 5.4 vCPU-minutes."]}}